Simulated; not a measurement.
{"formula": "MgV4O10", "space_group": "P-1", "property": "magnetic ground state among collinear orders", "method": {"name": "r²SCAN+U (U = 1 eV on V)", "program": "dft", "known_error": "On oxides and halides with a U in our tests, it told rightly whether a magnet has a net moment or is an antiferromagnet in 158 of 184, missed measured ordered moments by 0.3 μB on average, and gave an order to 10 of 11 that really have none. Its competing phases and elements may have used one too. Put on one zero, their energies agreed within 0.13 meV per atom in nine of ten, but about one magnetic run in fifty ended in another state."}, "notes": ["The moments are spins alone, and a site's is that within a sphere whose radius is about 0.4 of its atom's shortest bond.", "A label such as V1 counts that element's sites, in the structure's order.", "A U can give moments to a compound with one d electron that really has none, as it does the metal SrVO₃, and VO₂, whose ions really pair."], "caution": "Some of these results are doubtful; see the notes after them.", "values": {"magnetic_order": "ferromagnetic", "kind_of_order_is_decided_in_this_method": false, "net_moment_μB_per_formula_unit": 2.0, "magnetisation_T": 0.13, "site_moments_μB": {"V1": 0.74, "V2": 0.06, "O2": -0.08}, "list_of_orders": [{"order": "parallel spins", "energy_meV_per_magnetic_atom": 0}, {"order": "spins opposed in none of the V1–V1 pairs at 2.96 Å, all at 4.95 Å, none at 5.17 Å and none at 5.27 Å", "energy_meV_per_magnetic_atom": 0.1}, {"order": "spins opposed in none of the V1–V1 pairs at 2.96 Å, none at 4.95 Å, all at 5.17 Å and 2/3 at 5.27 Å", "energy_meV_per_magnetic_atom": 0.9}, {"order": "spins opposed in none of the V1–V1 pairs at 2.96 Å, all at 4.95 Å, all at 5.17 Å and 2/3 at 5.27 Å", "energy_meV_per_magnetic_atom": 1.0}, {"order": "spins opposed in all of the V1–V1 pairs at 2.96 Å, all at 4.95 Å, none at 5.17 Å and none at 5.27 Å", "energy_meV_per_magnetic_atom": 4.6}]}, "structure": {"cell": {"a": 4.946, "b": 5.268, "c": 7.766, "alpha": 101.8, "beta": 108.23, "gamma": 99.89}, "sites": [["Mg", "1a", 0, 0, 0], ["V", "2i", 0.1553, 0.5965, 0.2072], ["V", "2i", 0.3328, 0.7756, 0.6814], ["O", "2i", 0.057, 0.7481, 0.7789], ["O", "2i", 0.1462, 0.354, 0.9536], ["O", "2i", 0.1866, 0.7742, 0.4499], ["O", "2i", 0.388, 0.9419, 0.1872], ["O", "2i", 0.4772, 0.5123, 0.6943]], "relaxed_in": "r²SCAN+U (U = 1 eV on V)", "starting_structure": "a calculated one from the Materials Project"}, "ground_state": {"method": "r²SCAN+U", "program": "dft", "energy_above_hull_meV_per_atom": 17}, "notes_on_the_results": {"notes": ["By their coarse meshes of k-points, the list's energies can be several meV off.", "Learned potentials relaxed some other structures of this formula and put them higher, and DFT didn't calculate them, so one may still be lower.", "The magnetic order is undecided, since the lowest states are too close to rank with confidence. One of them has opposed spins and no net moment, and the values are for another.", "This is the lowest state found from 18 collinear starts. The list's distances and energies, per magnetic atom, are from rougher runs with fewer k-points, on the structure relaxed from parallel spins. With the full k-points, and relaxed only where that promised a gain, the best other state lies within 0.1 meV per magnetic atom of it. The gap depends on the order: in r²SCAN+U and on the same k-points, another state, with opposed spins and no net moment, has a gap that is 0.22 eV wider. The list leaves out further states, from +1.1 up. The atoms that count as magnetic here are half of the V.", "The electrons with a U may settle in several states, and this is the lowest that a search found in this cell."]}}